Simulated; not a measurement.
{"formula": "TaV4Fe5", "space_group": "P4/mmm", "property": "magnetic ground state among collinear orders", "method": {"name": "r²SCAN", "program": "dft", "known_error": "On metals of V to Ni other than oxides and halides in our tests, it told rightly whether a magnet has a net moment or is an antiferromagnet in 82 of 96, made strong magnets' net moments 14% too large on average, and gave moments to 13 of 22 that have no magnetic order. Its competing phases and elements may have used any of our builds. Put on one zero, their energies agreed within 0.13 meV per atom in nine of ten, but about one magnetic run in fifty ended in another state."}, "notes": ["The moments are spins alone, and a site's is that within a sphere whose radius is about 0.4 of its atom's shortest bond.", "A label such as V1 counts that element's sites, in the structure's order.", "The values with spin–orbit coupling rest on a further run, with no atom moved and the spins started along c. All the others leave it out.", "The polarisation is averaged over about 0.1 eV.", "Moments that are too large can reverse the polarisation's sign, as they do in iron.", "r²SCAN puts the magnetic metals Cr, Fe and Co too low in energy beside many of their compounds, so one that has been made can seem unstable, most of all where that element is among its competing phases.", "In our tests r²SCAN made most magnetic metals' net moments too large, a few by over half. A weak moment can be several times too large, and even a large one may not be real."], "caution": "Some of these results are doubtful; see the notes after them.", "structure": {"cell": {"a": 2.947, "c": 14.966}, "sites": [["Ta", "1a", 0, 0, 0], ["V", "2g", 0, 0, 0.2056], ["V", "2g", 0, 0, 0.4019], ["Fe", "1d", 0.5, 0.5, 0.5], ["Fe", "2h", 0.5, 0.5, 0.1132], ["Fe", "2h", 0.5, 0.5, 0.3045]], "relaxed_in": "r²SCAN", "starting_structure": "a calculated one from the Alexandria database"}, "values": {"magnetic_order": "ferrimagnetic", "kind_of_order_is_decided_in_this_method": true, "net_moment_μB_per_formula_unit": 4.67, "magnetisation_T": 0.42, "site_moments_μB": {"Ta": -0.2, "V1": -1.23, "V2": -1.34, "Fe1": 2.47, "Fe2": 2.15, "Fe3": 2.43}, "spin_polarisation_at_fermi_level_percent": 27, "with_spin_orbit": {"sizes_of_spin_moments_μB": {"Ta": 0.19, "V": 1.28, "Fe": {"from": 2.14, "to": 2.45}}, "net_spin_moment_μB_per_formula_unit": 4.64}, "without_it_on_the_same_k_points": {"sizes_of_spin_moments_μB": {"Ta": 0.2, "V": 1.28, "Fe": {"from": 2.14, "to": 2.45}}, "net_spin_moment_μB_per_formula_unit": 4.61}, "list_of_orders": [{"order": "the ground state's order (spins opposed in all of the Fe2–V1 pairs at 2.50 Å, all of the Fe3–V2 pairs at 2.54 Å, all of the Fe1–V2 pairs at 2.55 Å, none of the Fe2–Fe3 pairs at 2.87 Å, none of the Fe1–Fe3 pairs at 2.93 Å and none of the Fe2–Fe2 pairs at 3.40 Å)", "energy_meV_per_magnetic_atom": 0}, {"order": "spins opposed in all of the Fe2–V1 pairs at 2.50 Å, all of the Fe3–V2 pairs at 2.54 Å, all of the Fe1–V2 pairs at 2.55 Å, none of the Fe2–Fe3 pairs at 2.87 Å, none of the Fe1–Fe3 pairs at 2.93 Å and all of the Fe2–Fe2 pairs at 3.40 Å", "energy_meV_per_magnetic_atom": 9.0}, {"order": "spins opposed in all of the Fe2–V1 pairs at 2.50 Å, all of the Fe3–V2 pairs at 2.54 Å, all of the Fe1–V2 pairs at 2.55 Å, half of the Fe2–Fe3 pairs at 2.87 Å, none of the Fe1–Fe3 pairs at 2.93 Å and all of the Fe2–Fe2 pairs at 3.40 Å (1.3 μB on only 3/4 of the V)", "energy_meV_per_magnetic_atom": 30}]}, "ground_state": {"method": "r²SCAN", "program": "dft", "energy_above_hull_meV_per_atom": 87}, "notes_on_the_results": {"notes": ["By their coarse meshes of k-points, the list's energies can be several meV off.", "Spins are opposed in all of the Fe2–V1 pairs at 2.50 Å and in all of the Fe3–V2 pairs at 2.54 Å.", "This is the lowest state found from 85 collinear starts. The list's distances and energies, per V or Fe atom, are from rougher runs with fewer k-points, on the structure relaxed from parallel spins. Some spins of a parallel start turned over by themselves, so there is no relaxed parallel state to compare with. The list leaves out further states, from +34 up."]}}